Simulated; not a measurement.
{"formula": "Rb2MnO4", "space_group": "Pnma", "property": "magnetic ground state among collinear orders", "method": {"name": "r²SCAN+U (U = 1.7 eV on Mn)", "program": "dft", "known_error": "On oxides and halides with a U in our tests, it told rightly whether a magnet has a net moment or is an antiferromagnet in 158 of 184, missed measured ordered moments by 0.3 μB on average, and gave an order to 10 of 11 that really have none. Its competing phases and elements may have used one too. Put on one zero, their energies agreed within 0.13 meV per atom in nine of ten, but about one magnetic run in fifty ended in another state."}, "notes": ["The moments are spins alone, and a site's is that within a sphere whose radius is about 0.4 of its atom's shortest bond.", "In our tests on oxides, the gap in r²SCAN with a U missed measured ones by 0.5 eV on average, and was about as often too wide as too narrow."], "caution": "Some of these results are doubtful; see the notes after them.", "values": {"magnetic_order": "ferromagnetic", "kind_of_order_is_decided_in_this_method": false, "net_moment_μB_per_formula_unit": 1.0, "magnetisation_T": 0.091, "site_moments_μB": {"Mn": 0.82}, "list_of_orders": [{"order": "parallel spins", "energy_meV_per_magnetic_atom": 0}, {"order": "spins opposed in half of the Mn–Mn pairs at 5.09 Å and all at 5.41 Å", "energy_meV_per_magnetic_atom": 0.1}, {"order": "spins opposed in half of the Mn–Mn pairs at 5.09 Å and half at 5.41 Å", "energy_meV_per_magnetic_atom": 0.2}, {"order": "spins opposed in half of the Mn–Mn pairs at 5.09 Å and none at 5.41 Å", "energy_meV_per_magnetic_atom": 0.3}, {"order": "spins opposed in all of the Mn–Mn pairs at 5.09 Å and half at 5.41 Å", "energy_meV_per_magnetic_atom": 0.8}]}, "structure": {"cell": {"a": 7.993, "b": 6.024, "c": 10.67}, "sites": [["Rb", "4c", 0.0163, 0.25, 0.1951], ["Rb", "4c", 0.3338, 0.25, 0.9094], ["Mn", "4c", 0.2661, 0.25, 0.579], ["O", "4c", 0.2066, 0.25, 0.4314], ["O", "4c", 0.4705, 0.25, 0.5848], ["O", "8d", 0.1901, 0.0294, 0.6487]], "relaxed_in": "r²SCAN+U (U = 1.7 eV on Mn)", "starting_structure": "a calculated one from the Materials Project"}, "ground_state": {"method": "r²SCAN+U", "program": "dft", "energy_above_hull_meV_per_atom": 0}, "notes_on_the_results": {"notes": ["By their coarse meshes of k-points, the list's energies can be several meV off.", "The lowest orders that were compared lie within 1 meV per magnetic atom of each other, so in this method the crystal would order only below about 10 K, if at all, unless other pairs of spins couple more strongly.", "The magnetic order is undecided, since the lowest states are too close to rank with confidence. One of them has opposed spins and no net moment, and the values are for another.", "This is the lowest state found from 16 collinear starts. The list's distances and energies, per Mn, are from rougher runs with fewer k-points, on the structure relaxed from parallel spins. With the full k-points, and relaxed only where that promised a gain, the best other state of short period (spins opposed in none of the pairs at 5.09 Å and all at 5.41 Å) lies 0.4 meV per Mn higher. An order that turns over less often, as with two layers up and two down, lies closer to parallel spins, at +0.1 meV per Mn with the full k-points, but isn't counted as the best other state. At least one more order whose period is longer than the shortest in its direction lies closer too, and isn't counted either. The gap depends on the order: in r²SCAN+U and on the same k-points, another state, with opposed spins and no net moment, has a gap that is 0.27 eV wider. The list leaves out further states, from +0.4 up.", "The electrons with a U may settle in several states, and this is the lowest that a search found in this cell."]}}